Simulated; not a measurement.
{"formula": "Ge8Se7S", "space_group": "P-1", "property": "infrared spectrum", "method": {"name": "r²SCAN+rVV10, from the harmonic vibrations at Γ and the Born charges, with the response to a field in r²SCAN", "program": "dft", "known_error": "In our tests of r²SCAN on 200 measured infrared and Raman lines of 41 crystals, half of the frequencies were within 1.6% and nine in ten within 7%, soft ones worst, but no intensity was compared with a measurement."}, "notes": ["By symmetry, the optical modes are 48Ag, seen in Raman spectra alone; and 45Au, seen in infrared spectra alone.", "The lines are at their harmonic, transverse frequencies. Stability away from Γ wasn't calculated. Intensities are areas, averaged over directions and for a mole of the formula as it's written. A relative one has the largest as 100, and is null where symmetry forbids the line. Only the main shares of the kinetic energy are given. A line with no motion named may still stretch bonds."], "caution": "The crystal's structure or ground state is in some doubt; see the notes after the results.", "structure": {"cell": {"a": 8.805, "b": 8.805, "c": 11.539, "alpha": 73.81, "beta": 73.65, "gamma": 62.17}, "sites": [["Ge", "2i", 0.088, 0.2162, 0.1227], ["Ge", "2i", 0.0898, 0.4721, 0.6256], ["Ge", "2i", 0.1533, 0.0244, 0.8768], ["Ge", "2i", 0.1587, 0.7781, 0.3762], ["Ge", "2i", 0.3332, 0.7267, 0.6297], ["Ge", "2i", 0.3495, 0.4641, 0.1214], ["Ge", "2i", 0.4004, 0.2845, 0.8785], ["Ge", "2i", 0.409, 0.0274, 0.3754], ["Se", "2i", 0.0305, 0.5211, 0.1459], ["Se", "2i", 0.1023, 0.0964, 0.3512], ["Se", "2i", 0.1471, 0.1537, 0.6481], ["Se", "2i", 0.2808, 0.7701, 0.1469], ["Se", "2i", 0.358, 0.3437, 0.3496], ["Se", "2i", 0.3936, 0.4076, 0.6505], ["Se", "2i", 0.4698, 0.9778, 0.8529], ["S", "2i", 0.2156, 0.7361, 0.8467]], "relaxed_in": "r²SCAN+rVV10", "starting_structure": "an ordered model of a disordered alloy, made by putting other elements into a structure from the Materials Project or the Crystallography Open Database and relaxing it with the learned potential PET-OMat"}, "values": {"infrared_active_lines": 45, "strongest_line_cm-1": 167, "its_intensity_km_per_mol": 1572, "total_intensity_km_per_mol": 4879, "highest_polar_longitudinal_frequency_cm-1": 291, "lines": [{"frequency_cm-1": 35, "symmetry": "Ag", "relative_intensity": null, "raman_active": true, "kinetic_energy": "Ge 51%, Se 46%"}, {"frequency_cm-1": 36, "symmetry": "Ag", "relative_intensity": null, "raman_active": true, "kinetic_energy": "Ge 52%, Se 46%"}, {"frequency_cm-1": 50, "symmetry": "Au", "relative_intensity": 0, "raman_active": false, "kinetic_energy": "Ge 56%, Se 44%"}, {"frequency_cm-1": 51, "symmetry": "Ag", "relative_intensity": null, "raman_active": true, "kinetic_energy": "Ge 56%, Se 42%"}, {"frequency_cm-1": 52, "symmetry": "Au", "relative_intensity": 0, "raman_active": false, "kinetic_energy": "Ge 55%, Se 44%"}, {"frequency_cm-1": 52, "symmetry": "Ag", "relative_intensity": null, "raman_active": true, "kinetic_energy": "Ge 56%, Se 42%"}, {"frequency_cm-1": 54, "symmetry": "Au", "relative_intensity": 0, "raman_active": false, "kinetic_energy": "Ge 56%, Se 42%"}, {"frequency_cm-1": 55, "symmetry": "Ag", "relative_intensity": null, "raman_active": true, "kinetic_energy": "Ge 58%, Se 40%"}, {"frequency_cm-1": 55, "symmetry": "Au", "relative_intensity": 0, "raman_active": false, "kinetic_energy": "Ge 58%, Se 39%"}, {"frequency_cm-1": 56, "symmetry": "Ag", "relative_intensity": null, "raman_active": true, "kinetic_energy": "Ge 59%, Se 37%"}, {"frequency_cm-1": 59, "symmetry": "Ag", "relative_intensity": null, "raman_active": true, "kinetic_energy": "Ge 54%, Se 44%"}, {"frequency_cm-1": 67, "symmetry": "Au", "relative_intensity": 0, "raman_active": false, "kinetic_energy": "Ge 60%, Se 40%"}, {"frequency_cm-1": 67, "symmetry": "Ag", "relative_intensity": null, "raman_active": true, "kinetic_energy": "Ge 60%, Se 39%"}, {"frequency_cm-1": 69, "symmetry": "Ag", "relative_intensity": null, "raman_active": true, "kinetic_energy": "Ge 63%, Se 34%"}, {"frequency_cm-1": 69, "symmetry": "Au", "relative_intensity": 0, "raman_active": false, "kinetic_energy": "Ge 64%, Se 32%"}, {"frequency_cm-1": 75, "symmetry": "Au", "relative_intensity": 0, "raman_active": false, "kinetic_energy": "Se 53%, Ge 47%"}, {"frequency_cm-1": 76, "symmetry": "Au", "relative_intensity": 0, "raman_active": false, "kinetic_energy": "Se 54%, Ge 45%"}, {"frequency_cm-1": 76, "symmetry": "Ag", "relative_intensity": null, "raman_active": true, "kinetic_energy": "Se 55%, Ge 45%"}, {"frequency_cm-1": 78, "symmetry": "Ag", "relative_intensity": null, "raman_active": true, "kinetic_energy": "Se 50%, Ge 47%"}, {"frequency_cm-1": 80, "symmetry": "Au", "relative_intensity": 0, "raman_active": false, "kinetic_energy": "Ge 62%, Se 36%"}, {"frequency_cm-1": 81, "symmetry": "Ag", "relative_intensity": null, "raman_active": true, "kinetic_energy": "Ge 62%, Se 38%"}, {"frequency_cm-1": 83, "symmetry": "Au", "relative_intensity": 2, "raman_active": false, "kinetic_energy": "Se 54%, Ge 46%"}, {"frequency_cm-1": 84, "symmetry": "Ag", "relative_intensity": null, "raman_active": true, "kinetic_energy": "Se 52%, Ge 47%"}, {"frequency_cm-1": 85, "symmetry": "Au", "relative_intensity": 0, "raman_active": false, "kinetic_energy": "Se 52%, Ge 47%"}, {"frequency_cm-1": 85, "symmetry": "Ag", "relative_intensity": null, "raman_active": true, "kinetic_energy": "Ge 54%, Se 43%"}, {"frequency_cm-1": 89, "symmetry": "Ag", "relative_intensity": null, "raman_active": true, "kinetic_energy": "Ge 62%, Se 31%"}, {"frequency_cm-1": 89, "symmetry": "Au", "relative_intensity": 1, "raman_active": false, "kinetic_energy": "Ge 56%, Se 36%"}, {"frequency_cm-1": 92, "symmetry": "Au", "relative_intensity": 3, "raman_active": false, "kinetic_energy": "Ge 55%, Se 43%"}, {"frequency_cm-1": 100, "symmetry": "Ag", "relative_intensity": null, "raman_active": true, "kinetic_energy": "Ge 63%, Se 36%"}, {"frequency_cm-1": 101, "symmetry": "Au", "relative_intensity": 0, "raman_active": false, "kinetic_energy": "Ge 61%, Se 38%"}, {"frequency_cm-1": 102, "symmetry": "Ag", "relative_intensity": null, "raman_active": true, "kinetic_energy": "Ge 57%, Se 43%"}, {"frequency_cm-1": 102, "symmetry": "Au", "relative_intensity": 0, "raman_active": false, "kinetic_energy": "Ge 57%, Se 41%"}, {"frequency_cm-1": 103, "symmetry": "Au", "relative_intensity": 0, "raman_active": false, "kinetic_energy": "Ge 57%, Se 43%"}, {"frequency_cm-1": 103, "symmetry": "Ag", "relative_intensity": null, "raman_active": true, "kinetic_energy": "Ge 56%, Se 44%"}, {"frequency_cm-1": 104, "symmetry": "Au", "relative_intensity": 0, "raman_active": false, "kinetic_energy": "Ge 55%, Se 45%"}, {"frequency_cm-1": 104, "symmetry": "Ag", "relative_intensity": null, "raman_active": true, "kinetic_energy": "Ge 57%, Se 42%"}, {"frequency_cm-1": 105, "symmetry": "Ag", "relative_intensity": null, "raman_active": true, "kinetic_energy": "Ge 51%, Se 48%"}, {"frequency_cm-1": 105, "symmetry": "Ag", "relative_intensity": null, "raman_active": true, "kinetic_energy": "Ge 49%, Se 49%"}, {"frequency_cm-1": 106, "symmetry": "Au", "relative_intensity": 0, "raman_active": false, "kinetic_energy": "Ge 49%, Se 48%"}, {"frequency_cm-1": 108, "symmetry": "Au", "relative_intensity": 0, "raman_active": false, "kinetic_energy": "Ge 67%, Se 30%"}, {"frequency_cm-1": 109, "symmetry": "Ag", "relative_intensity": null, "raman_active": true, "kinetic_energy": "Ge 63%, Se 35%"}, {"frequency_cm-1": 111, "symmetry": "Ag", "relative_intensity": null, "raman_active": true, "kinetic_energy": "Ge 63%, Se 34%"}, {"frequency_cm-1": 111, "symmetry": "Au", "relative_intensity": 0, "raman_active": false, "kinetic_energy": "Ge 66%, Se 31%"}, {"frequency_cm-1": 118, "symmetry": "Au", "relative_intensity": 0, "raman_active": false, "kinetic_energy": "Ge 57%, Se 24%, S 20%"}, {"frequency_cm-1": 119, "symmetry": "Ag", "relative_intensity": null, "raman_active": true, "kinetic_energy": "Ge 59%, Se 22%, S 20%"}, {"frequency_cm-1": 167, "symmetry": "Au", "relative_intensity": 100, "raman_active": false, "kinetic_energy": "Ge 51%, Se 49%", "motion": "stretches Ge–Se"}, {"frequency_cm-1": 168, "symmetry": "Ag", "relative_intensity": null, "raman_active": true, "kinetic_energy": "Se 52%, Ge 48%", "motion": "stretches Ge–Se"}, {"frequency_cm-1": 171, "symmetry": "Au", "relative_intensity": 2, "raman_active": false, "kinetic_energy": "Se 61%, Ge 39%", "motion": "stretches Ge–Se"}, {"frequency_cm-1": 173, "symmetry": "Ag", "relative_intensity": null, "raman_active": true, "kinetic_energy": "Se 61%, Ge 39%", "motion": "stretches Ge–Se"}, {"frequency_cm-1": 173, "symmetry": "Au", "relative_intensity": 0, "raman_active": false, "kinetic_energy": "Se 57%, Ge 43%", "motion": "stretches Ge–Se"}, {"frequency_cm-1": 175, "symmetry": "Ag", "relative_intensity": null, "raman_active": true, "kinetic_energy": "Se 62%, Ge 38%", "motion": "stretches Ge–Se"}, {"frequency_cm-1": 175, "symmetry": "Au", "relative_intensity": 0, "raman_active": false, "kinetic_energy": "Se 57%, Ge 43%", "motion": "stretches Ge–Se"}, {"frequency_cm-1": 176, "symmetry": "Ag", "relative_intensity": null, "raman_active": true, "kinetic_energy": "Se 59%, Ge 41%", "motion": "stretches Ge–Se"}, {"frequency_cm-1": 177, "symmetry": "Au", "relative_intensity": 2, "raman_active": false, "kinetic_energy": "Se 60%, Ge 40%", "motion": "stretches Ge–Se"}, {"frequency_cm-1": 178, "symmetry": "Au", "relative_intensity": 0, "raman_active": false, "kinetic_energy": "Se 63%, Ge 37%", "motion": "stretches Ge–Se"}, {"frequency_cm-1": 178, "symmetry": "Ag", "relative_intensity": null, "raman_active": true, "kinetic_energy": "Se 61%, Ge 39%", "motion": "stretches Ge–Se"}, {"frequency_cm-1": 179, "symmetry": "Ag", "relative_intensity": null, "raman_active": true, "kinetic_energy": "Se 62%, Ge 38%", "motion": "stretches Ge–Se"}, {"frequency_cm-1": 179, "symmetry": "Au", "relative_intensity": 11, "raman_active": false, "kinetic_energy": "Ge 51%, Se 49%", "motion": "stretches Ge–Se"}, {"frequency_cm-1": 180, "symmetry": "Ag", "relative_intensity": null, "raman_active": true, "kinetic_energy": "Se 60%, Ge 39%", "motion": "stretches Ge–Se"}, {"frequency_cm-1": 181, "symmetry": "Ag", "relative_intensity": null, "raman_active": true, "kinetic_energy": "Se 56%, Ge 44%", "motion": "stretches Ge–Se"}, {"frequency_cm-1": 181, "symmetry": "Au", "relative_intensity": 1, "raman_active": false, "kinetic_energy": "Se 54%, Ge 45%", "motion": "stretches Ge–Se"}, {"frequency_cm-1": 182, "symmetry": "Au", "relative_intensity": 4, "raman_active": false, "kinetic_energy": "Se 59%, Ge 40%", "motion": "stretches Ge–Se"}, {"frequency_cm-1": 184, "symmetry": "Ag", "relative_intensity": null, "raman_active": true, "kinetic_energy": "Ge 50%, Se 50%", "motion": "stretches Ge–Se"}, {"frequency_cm-1": 185, "symmetry": "Au", "relative_intensity": 9, "raman_active": false, "kinetic_energy": "Se 50%, Ge 49%", "motion": "stretches Ge–Se"}, {"frequency_cm-1": 187, "symmetry": "Ag", "relative_intensity": null, "raman_active": true, "kinetic_energy": "Se 51%, Ge 47%", "motion": "stretches Ge–Se"}, {"frequency_cm-1": 189, "symmetry": "Au", "relative_intensity": 28, "raman_active": false, "kinetic_energy": "Ge 50%, Se 50%", "motion": "stretches Ge–Se"}, {"frequency_cm-1": 189, "symmetry": "Au", "relative_intensity": 4, "raman_active": false, "kinetic_energy": "Ge 50%, Se 50%", "motion": "stretches Ge–Se"}, {"frequency_cm-1": 191, "symmetry": "Ag", "relative_intensity": null, "raman_active": true, "kinetic_energy": "Ge 50%, Se 50%", "motion": "stretches Ge–Se"}, {"frequency_cm-1": 193, "symmetry": "Au", "relative_intensity": 5, "raman_active": false, "kinetic_energy": "Se 50%, Ge 49%", "motion": "stretches Ge–Se"}, {"frequency_cm-1": 193, "symmetry": "Ag", "relative_intensity": null, "raman_active": true, "kinetic_energy": "Ge 51%, Se 47%", "motion": "stretches Ge–Se"}, {"frequency_cm-1": 194, "symmetry": "Ag", "relative_intensity": null, "raman_active": true, "kinetic_energy": "Se 52%, Ge 45%", "motion": "stretches Ge–Se"}, {"frequency_cm-1": 195, "symmetry": "Au", "relative_intensity": 7, "raman_active": false, "kinetic_energy": "Ge 52%, Se 47%", "motion": "stretches Ge–Se"}, {"frequency_cm-1": 200, "symmetry": "Ag", "relative_intensity": null, "raman_active": true, "kinetic_energy": "Ge 58%, Se 39%", "motion": "stretches Ge–Se"}, {"frequency_cm-1": 201, "symmetry": "Au", "relative_intensity": 3, "raman_active": false, "kinetic_energy": "Ge 57%, Se 40%", "motion": "stretches Ge–Se"}, {"frequency_cm-1": 203, "symmetry": "Au", "relative_intensity": 54, "raman_active": false, "kinetic_energy": "Ge 53%, Se 47%", "motion": "stretches Ge–Se"}, {"frequency_cm-1": 204, "symmetry": "Ag", "relative_intensity": null, "raman_active": true, "kinetic_energy": "Ge 58%, Se 40%", "motion": "stretches Ge–Se"}, {"frequency_cm-1": 205, "symmetry": "Au", "relative_intensity": 1, "raman_active": false, "kinetic_energy": "Ge 55%, Se 44%", "motion": "stretches Ge–Se"}, {"frequency_cm-1": 206, "symmetry": "Ag", "relative_intensity": null, "raman_active": true, "kinetic_energy": "Ge 50%, Se 49%", "motion": "stretches Ge–Se"}, {"frequency_cm-1": 208, "symmetry": "Au", "relative_intensity": 0, "raman_active": false, "kinetic_energy": "Ge 51%, Se 49%", "motion": "stretches Ge–Se"}, {"frequency_cm-1": 208, "symmetry": "Ag", "relative_intensity": null, "raman_active": true, "kinetic_energy": "Ge 50%, Se 50%", "motion": "stretches Ge–Se"}, {"frequency_cm-1": 208, "symmetry": "Ag", "relative_intensity": null, "raman_active": true, "kinetic_energy": "Ge 51%, Se 49%", "motion": "stretches Ge–Se"}, {"frequency_cm-1": 211, "symmetry": "Au", "relative_intensity": 1, "raman_active": false, "kinetic_energy": "Se 50%, Ge 48%", "motion": "stretches Ge–Se"}, {"frequency_cm-1": 211, "symmetry": "Ag", "relative_intensity": null, "raman_active": true, "kinetic_energy": "Ge 50%, Se 49%", "motion": "stretches Ge–Se"}, {"frequency_cm-1": 213, "symmetry": "Au", "relative_intensity": 8, "raman_active": false, "kinetic_energy": "Ge 51%, Se 48%", "motion": "stretches Ge–Se"}, {"frequency_cm-1": 215, "symmetry": "Au", "relative_intensity": 9, "raman_active": false, "kinetic_energy": "Ge 50%, Se 50%", "motion": "stretches Ge–Se"}, {"frequency_cm-1": 215, "symmetry": "Ag", "relative_intensity": null, "raman_active": true, "kinetic_energy": "Ge 51%, Se 48%", "motion": "stretches Ge–Se"}, {"frequency_cm-1": 229, "symmetry": "Ag", "relative_intensity": null, "raman_active": true, "kinetic_energy": "Ge 48%, Se 46%", "motion": "stretches Ge–Se"}, {"frequency_cm-1": 250, "symmetry": "Ag", "relative_intensity": null, "raman_active": true, "kinetic_energy": "S 80%", "motion": "stretches Ge–S"}, {"frequency_cm-1": 251, "symmetry": "Au", "relative_intensity": 17, "raman_active": false, "kinetic_energy": "S 80%", "motion": "stretches Ge–S"}, {"frequency_cm-1": 254, "symmetry": "Au", "relative_intensity": 7, "raman_active": false, "kinetic_energy": "S 66%, Ge 31%", "motion": "stretches Ge–S"}, {"frequency_cm-1": 256, "symmetry": "Ag", "relative_intensity": null, "raman_active": true, "kinetic_energy": "S 64%, Ge 31%", "motion": "stretches Ge–S"}, {"frequency_cm-1": 279, "symmetry": "Au", "relative_intensity": 29, "raman_active": false, "kinetic_energy": "S 78%, Ge 21%", "motion": "stretches Ge–S"}, {"frequency_cm-1": 286, "symmetry": "Ag", "relative_intensity": null, "raman_active": true, "kinetic_energy": "S 72%, Ge 24%", "motion": "stretches Ge–S"}]}, "ground_state": {"method": "r²SCAN+rVV10", "program": "dft", "energy_above_hull_meV_per_atom": 30, "magnetic_order": "none"}, "notes_on_the_results": {"notes": ["The Born charges, as means over directions and each element's atoms, are 2.60 for Ge, −2.58 for Se and −2.73 for S.", "The remaining notes are on the crystal's structure and ground state.", "At its size, the gap in r²SCAN+rVV10 is typically 20 to 40% too narrow, by our tests, and can be under half the real one."]}, "run_times": {"this_property": ["r²SCAN+rVV10 finite-difference Γ-point phonons with their ground state (32 atoms, 48 k-points): 52 min on 16 vCPUs (AMD EPYC).", "r²SCAN DFPT permittivity and Born charges with their ground state (32 atoms, 48 k-points, 100-point k-mesh for the density and further k-points of its own for the field's response): 9.8 min on 32 vCPUs (AMD EPYC).", "Together these used 19 vCPU-hours."]}}